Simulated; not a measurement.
{"material": "amorphous SiO₂/largely crystalline HfO₂ with an oxide layer of 75% Sn and 25% C", "family": "dipole layers between amorphous silica and largely crystalline hafnia", "design": {"dopant": "C", "codopant": "Sn", "share": 75}, "added_cations_1e14_per_cm2": {"C": 1.81, "Sn": 5.44}, "method": "Learned potentials made this structure. NEP89 quenched the two films, and PET-MAD relaxed them, and then, with every mass set to 25 u, melted the middle of the stack at 5000 K, held it at 3200 K for 4.5 ps, cooled it to 1400 K in 9 ps and then to 100 K, and relaxed it. r²SCAN at 500 eV (PAW, Γ point, dipole correction) then relaxed it for up to 12 steps, towards 0.12 eV/Å. Atoms tagged 0 stayed where the potentials put them, and those tagged 2 moved as one body. The undoped stacks' and crystalline oxides' values were calculated beforehand in the DFT code, with the same PAW files. A threshold shift is the vacuum step of a blank, which is the same stack with a layer of HfO₂, less this stack's. In trials with C alone, no chain of bonds joined the silica to the hafnia in 12 of 16 cells. The shift of such a cell is that of two separate faces with the oxide between them, and not of a bonded gate stack. About half of the carbon was free CO₂.", "check_against_measurements": "This method missed its check: for six elements, differences between mean shifts were 0.32 V off, where 0.25 was allowed and predicting no change gives 0.44. That supports a large change's direction, and not its size. The other quantities are unchecked. No measured shift was compared for C. No measured shift was compared for Sn.", "limits": "There is no silicon channel, gate metal or fixed charge, and the layer was put at the interface by hand. The potentials have no explicit long-range electrostatics. PET-MAD's energies favour large dipoles more than r²SCAN's do, so it probably exaggerates differences between layers. The slab's free faces can set its gap. The melt's height is fixed by an assumed volume for each oxide, which the added thickness mostly repeats.", "note": "This is one small glass. Its step scatters from glass to glass by 0.6 to 1.2 V, depending on the layer, so only the mean of many is a prediction. A state's shares are as the DFT code divides it among the atoms, and another division would give other shares.", "zero_of_the_shifts": "The blank only adds HfO₂ to HfO₂, which should shift nothing, yet its vacuum step lies 0.26 ± 0.05 V from that of the stack with no layer, for an unknown cause. So the zero of these shifts is unsure by about that much, and those from the blank were mostly more negative than the measured ones. This layer's mean shift is negative from the blank and positive from the stack with no layer, so the calculation doesn't show which way it moves a threshold.", "threshold_shift_of_all_cells_V": {"mean": -0.036, "standard_error": 0.083, "cells": 109, "mean_from_the_stack_with_no_layer": 0.243}, "left_out_of_the_mean_because": "the gap was under 0.2 eV", "r2SCAN": {"vacuum_step_hafnia_less_silica_eV": -1.023, "slab_gap_eV": 0.143, "highest_filled_state_shares": {"Si": 0.01, "O": 0.65, "Hf": 0.02, "Sn": 0.31, "C": 0.0}, "lowest_empty_state_shares": {"Si": 0.0, "O": 0.84, "Hf": 0.02, "Sn": 0.14, "C": 0.0}, "threshold_shift_V": -0.45, "largest_force_left_eV_per_angstrom": 0.842, "dopants": {"C": {"effective_coordination_number": 2.82, "oxygen_bond_angstrom": 1.28, "share_of_its_oxygens_on_Si": 0.0, "share_of_its_oxygens_on_Hf": 0.83}, "Sn": {"effective_coordination_number": 4.56, "oxygen_bond_angstrom": 2.035, "share_of_its_oxygens_on_Si": 0.08, "share_of_its_oxygens_on_Hf": 0.83}}, "Si_O_Si_bridges": 47, "oxygens_on_one_Si": 2, "O_O_bonds": 0}, "structure_from_the_learned_potentials": {"cell_angstrom": [10.5, 10.5, 30.0], "elements": "Si Si O O O O O Si O O Si O O O Si O O O Si O O Si Si O O O O Si O O O O Si O Si O Si O Si O O O O O Si O Si Si Si O O Si Si O O O O O O Si O O O O O Si O Si Si O Si O O O O Hf O Hf Hf Hf O O O O O O Hf Hf Hf O O O Hf Hf Hf O O O O O Hf O O O O Hf Hf O O Hf O Hf O O O Hf Hf O O O Hf Hf O O Hf O Hf Hf O Hf O Hf O O O O O O O O O O O O O Sn Sn Sn O O O O C O O O O O O C Sn O O O Sn Sn O O", "tags": "000111010100000011001001000110110001111011011111100000000101101100010110222122122112112112122112112122221111222212121212121111222122111111112222111111111111111111111111", "positions_angstrom": [[7.484, 8.54, 6.413], [7.099, 0.85, 6.402], [1.597, 6.34, 6.071], [5.436, 0.346, 12.101], [5.412, 4.226, 12.451], [8.266, 0.148, 11.742], [4.735, 9.194, 9.08], [1.861, 8.961, 11.859], [6.748, 2.186, 5.536], [0.3, 0.992, 11.272], [2.865, 2.581, 6.538], [6.34, 3.605, 7.646], [8.898, 7.745, 6.46], [1.711, 3.65, 6.102], [1.023, 4.974, 6.713], [5.766, 0.5, 7.302], [2.929, 4.972, 12.551], [8.261, 5.154, 12.632], [5.43, 6.338, 6.177], [4.28, 2.982, 5.898], [6.754, 2.396, 11.178], [6.027, 9.98, 8.552], [9.657, 0.68, 8.232], [9.784, 3.27, 11.492], [5.428, 6.012, 7.792], [2.886, 7.628, 8.028], [1.308, 4.886, 8.315], [3.933, 3.84, 13.109], [1.727, 6.186, 10.501], [9.919, 5.189, 6.521], [6.675, 0.26, 9.763], [0.353, 5.53, 12.646], [6.574, 5.019, 8.429], [10.076, 2.051, 9.026], [5.82, 3.424, 6.105], [1.708, 3.013, 10.333], [6.801, 0.767, 11.276], [3.667, 2.257, 12.75], [1.79, 6.043, 12.138], [6.456, 7.503, 5.747], [3.521, 1.1, 10.41], [9.772, 5.397, 10.284], [7.07, 8.876, 7.962], [6.892, 6.045, 20.908], [5.808, 3.701, 10.955], [6.556, 4.789, 10.02], [9.608, 4.86, 11.829], [3.843, 0.814, 11.997], [9.756, 10.278, 11.076], [3.097, 2.569, 8.138], [2.08, 8.963, 5.942], [1.762, 10.338, 6.772], [2.645, 7.499, 6.423], [8.332, 1.097, 7.422], [2.472, 10.2, 8.216], [7.482, 9.965, 5.602], [10.321, 6.966, 8.472], [2.466, 8.776, 10.371], [4.007, 6.961, 5.734], [0.568, 5.863, 9.427], [2.78, 10.176, 12.499], [2.395, 1.121, 6.018], [9.514, 10.082, 9.453], [4.379, 3.491, 10.198], [0.201, 0.15, 7.102], [9.241, 6.435, 7.35], [7.943, 5.784, 8.042], [0.211, 2.403, 10.511], [3.154, 8.936, 8.95], [0.204, 9.112, 11.743], [3.148, 2.543, 9.742], [5.884, 4.93, 5.449], [5.675, 4.21, 22.534], [5.677, 7.71, 22.528], [8.202, 0.717, 22.728], [8.211, 9.835, 17.72], [8.2, 7.715, 22.725], [4.418, 0.71, 24.112], [5.676, 0.783, 20.343], [9.668, 4.212, 24.123], [2.948, 7.707, 22.718], [0.484, 1.188, 14.958], [4.349, 3.105, 17.957], [0.428, 0.723, 22.53], [1.887, 2.805, 16.674], [1.732, 5.733, 20.931], [4.42, 4.208, 24.117], [8.315, 2.282, 19.028], [2.742, 9.387, 19.154], [5.708, 2.462, 24.491], [7.362, 4.102, 18.877], [0.424, 4.21, 22.54], [9.668, 7.713, 24.112], [2.401, 7.613, 16.393], [0.356, 4.241, 20.394], [3.269, 2.456, 24.546], [6.442, 9.425, 20.84], [3.853, 6.403, 17.409], [0.46, 9.465, 24.474], [9.623, 2.571, 20.621], [1.837, 9.461, 23.007], [0.426, 7.709, 22.53], [2.952, 0.713, 22.721], [3.27, 9.458, 24.532], [1.06, 2.964, 13.701], [0.301, 0.819, 20.458], [5.948, 4.228, 20.364], [2.745, 9.756, 17.106], [8.519, 5.968, 24.545], [9.672, 0.714, 24.115], [5.679, 0.72, 22.532], [1.833, 2.46, 23.02], [9.007, 9.046, 15.793], [5.708, 9.461, 24.479], [4.557, 2.732, 20.528], [7.084, 5.963, 23.017], [0.206, 1.462, 17.004], [8.2, 4.214, 22.737], [4.225, 8.246, 15.611], [3.27, 5.963, 24.543], [5.614, 7.628, 20.226], [7.087, 9.465, 23.015], [1.694, 2.494, 20.863], [1.654, 5.846, 15.917], [5.629, 7.116, 16.654], [6.999, 2.34, 20.835], [4.417, 7.708, 24.107], [1.832, 5.958, 23.019], [8.521, 9.464, 24.543], [8.393, 6.17, 18.686], [0.459, 5.965, 24.491], [7.084, 2.464, 23.022], [3.602, 7.876, 20.266], [1.553, 9.726, 20.794], [4.802, 8.983, 18.53], [6.581, 6.01, 15.404], [4.548, 5.546, 20.02], [0.671, 8.504, 15.512], [9.227, 0.296, 19.439], [3.826, 0.589, 19.553], [8.521, 2.463, 24.551], [5.708, 5.962, 24.484], [0.46, 2.46, 24.494], [2.949, 4.209, 22.734], [2.117, 7.562, 12.666], [2.832, 6.179, 19.3], [0.573, 4.539, 16.875], [3.776, 2.747, 16.139], [4.139, 3.989, 14.697], [6.403, 6.787, 18.467], [8.714, 1.351, 17.148], [1.819, 4.442, 18.758], [0.459, 2.451, 14.608], [9.459, 5.65, 17.14], [9.563, 5.612, 20.119], [10.184, 3.161, 15.506], [10.474, 9.855, 17.169], [10.17, 3.172, 18.238], [1.764, 7.642, 18.34], [10.227, 9.102, 16.084], [4.731, 9.959, 16.726], [8.615, 8.151, 18.616], [6.559, 9.093, 16.63], [4.731, 1.106, 15.674], [2.986, 2.466, 19.286], [7.408, 4.45, 14.403], [6.772, 0.782, 18.67], [1.426, 1.084, 18.723]]}, "structure_after_r2SCAN": {"cell_angstrom": [10.5, 10.5, 30.0], "elements": "Si Si O O O O O Si O O Si O O O Si O O O Si O O Si Si O O O O Si O O O O Si O Si O Si O Si O O O O O Si O Si Si Si O O Si Si O O O O O O Si O O O O O Si O Si Si O Si O O O O Hf O Hf Hf Hf O O O O O O Hf Hf Hf O O O Hf Hf Hf O O O O O Hf O O O O Hf Hf O O Hf O Hf O O O Hf Hf O O O Hf Hf O O Hf O Hf Hf O Hf O Hf O O O O O O O O O O O O O Sn Sn Sn O O O O C O O O O O O C Sn O O O Sn Sn O O", "tags": "000111010100000011001001000110110001111011011111100000000101101100010110222122122112112112122112112122221111222212121212121111222122111111112222111111111111111111111111", "positions_angstrom": [[7.484, 8.54, 6.413], [7.099, 0.85, 6.402], [1.597, 6.34, 6.071], [5.463, 0.285, 12.088], [5.483, 4.194, 12.436], [8.29, 0.108, 11.746], [4.735, 9.194, 9.08], [1.862, 8.931, 11.85], [6.748, 2.186, 5.536], [0.331, 0.933, 11.235], [2.865, 2.581, 6.538], [6.34, 3.605, 7.646], [8.898, 7.745, 6.46], [1.711, 3.65, 6.102], [1.023, 4.974, 6.713], [5.766, 0.5, 7.302], [3.001, 4.96, 12.491], [8.343, 5.099, 12.663], [5.43, 6.338, 6.177], [4.28, 2.982, 5.898], [6.791, 2.358, 11.184], [6.027, 9.98, 8.552], [9.657, 0.68, 8.232], [9.832, 3.205, 11.506], [5.428, 6.012, 7.792], [2.886, 7.628, 8.028], [1.308, 4.886, 8.315], [3.993, 3.809, 13.016], [1.736, 6.18, 10.475], [9.919, 5.189, 6.521], [6.693, 0.254, 9.757], [0.436, 5.414, 12.635], [6.574, 5.019, 8.429], [10.076, 2.051, 9.026], [5.82, 3.424, 6.105], [1.743, 2.973, 10.346], [6.829, 0.726, 11.272], [3.737, 2.221, 12.695], [1.833, 6.0, 12.086], [6.456, 7.503, 5.747], [3.54, 1.045, 10.391], [9.796, 5.363, 10.294], [7.07, 8.876, 7.962], [6.641, 5.556, 20.451], [5.854, 3.657, 10.932], [6.582, 4.77, 10.021], [9.676, 4.788, 11.815], [3.878, 0.753, 11.967], [9.765, 10.233, 11.056], [3.097, 2.569, 8.138], [2.08, 8.963, 5.942], [1.762, 10.338, 6.772], [2.645, 7.499, 6.423], [8.332, 1.097, 7.422], [2.472, 10.2, 8.216], [7.482, 9.965, 5.602], [10.321, 6.966, 8.472], [2.472, 8.753, 10.376], [4.007, 6.961, 5.734], [0.568, 5.858, 9.408], [2.814, 10.123, 12.511], [2.395, 1.121, 6.018], [9.512, 10.066, 9.438], [4.412, 3.435, 10.21], [0.201, 0.15, 7.102], [9.241, 6.435, 7.35], [7.943, 5.784, 8.042], [0.25, 2.352, 10.494], [3.154, 8.936, 8.95], [0.209, 9.064, 11.734], [3.174, 2.497, 9.732], [5.884, 4.93, 5.449], [5.404, 3.768, 22.094], [5.406, 7.269, 22.087], [7.931, 0.275, 22.288], [7.812, 9.404, 17.417], [7.928, 7.273, 22.285], [4.147, 0.268, 23.671], [5.333, 0.358, 19.944], [9.397, 3.771, 23.683], [2.677, 7.265, 22.278], [0.283, 0.649, 14.531], [4.079, 2.638, 17.525], [0.157, 0.281, 22.09], [1.642, 2.231, 16.425], [1.404, 5.34, 20.485], [4.149, 3.766, 23.677], [7.97, 1.839, 18.606], [2.198, 9.055, 18.647], [5.437, 2.02, 24.051], [7.004, 3.637, 18.419], [0.153, 3.768, 22.1], [9.397, 7.272, 23.672], [1.938, 7.075, 15.936], [0.075, 3.794, 19.99], [2.998, 2.014, 24.106], [6.134, 8.99, 20.348], [3.422, 5.882, 17.001], [0.189, 9.023, 24.034], [9.281, 2.137, 20.182], [1.566, 9.019, 22.567], [0.155, 7.267, 22.089], [2.681, 0.271, 22.281], [2.998, 9.016, 24.092], [1.222, 2.494, 13.576], [-0.084, 0.386, 20.076], [5.579, 3.782, 19.95], [2.284, 9.365, 16.576], [8.248, 5.526, 24.105], [9.401, 0.272, 23.674], [5.408, 0.278, 22.092], [1.562, 2.018, 22.58], [8.506, 8.562, 15.457], [5.437, 9.019, 24.039], [4.184, 2.268, 20.07], [6.813, 5.521, 22.576], [-0.12, 0.891, 16.572], [7.929, 3.772, 22.297], [3.765, 7.716, 15.157], [2.999, 5.521, 24.102], [5.402, 7.14, 19.878], [6.816, 9.023, 22.575], [1.378, 2.025, 20.369], [1.269, 5.292, 15.525], [5.175, 6.672, 16.363], [6.656, 1.924, 20.384], [4.146, 7.266, 23.666], [1.561, 5.516, 22.579], [8.25, 9.022, 24.103], [8.002, 5.597, 18.11], [0.188, 5.523, 24.051], [6.813, 2.022, 22.582], [3.372, 7.65, 19.668], [1.178, 9.269, 20.339], [4.465, 8.241, 17.999], [6.433, 5.748, 15.227], [4.195, 5.223, 19.761], [0.129, 7.872, 15.2], [8.855, -0.193, 19.05], [3.555, 0.07, 18.962], [8.25, 2.021, 24.11], [5.437, 5.52, 24.043], [0.189, 2.018, 24.054], [2.678, 3.767, 22.294], [2.096, 7.516, 12.666], [2.506, 5.765, 18.885], [0.256, 3.972, 16.524], [3.478, 2.384, 15.698], [4.074, 3.89, 14.634], [6.027, 6.212, 18.089], [8.389, 0.857, 16.725], [1.502, 4.008, 18.34], [0.39, 1.93, 14.266], [8.973, 4.98, 16.458], [9.293, 5.095, 19.433], [10.001, 2.622, 15.07], [10.054, 9.312, 16.806], [9.881, 2.619, 17.798], [1.407, 7.217, 17.903], [9.724, 8.553, 15.754], [4.177, 9.508, 16.037], [8.147, 7.61, 18.146], [5.986, 8.704, 16.358], [4.322, 0.71, 15.122], [2.653, 1.966, 18.77], [7.646, 4.368, 14.43], [6.441, 0.347, 18.278], [1.064, 0.489, 18.323]]}, "run_times": ["melt and quench of 2 cells with the learned potential PET-MAD, 64 runs (168 atoms): 2,251 to 5,944 s each on 4 vCPUs (AMD EPYC, Intel Xeon).", "r²SCAN relaxation, 119 runs (168 atoms): 182 to 920 s each on 16 vCPUs (AMD EPYC, Intel Xeon).", "HSE06 single point, 4 runs (168 atoms): 528 to 928 s each on 16 vCPUs (AMD EPYC, Intel Xeon)."]}